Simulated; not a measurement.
{"formula": "Hf2Ti4Ga3N3", "space_group": "C2/c", "property": "electric field gradients and quadrupole couplings", "method": {"name": "r²SCAN", "program": "dft", "known_error": "In our tests on 74 crystals, 83 quadrupole couplings of various elements lay typically 10% from the measured ones, and within 25% four times in five, though small ones can be far off."}, "notes": ["The gradients are for atoms at rest. Vzz is the tensor's principal value of largest size. A coupling is the size of eQVzz/h, for the isotope's tabulated quadrupole moment Q (Stone, IAEA, INDC(NDS)-0833, 2021). A site's number counts its element's sites in the structure's order.", "Spin–orbit coupling is left out, which can move the gradients at and beside Hf. In our tests it moved some heavy elements' by next to nothing, and Bi's in Bi₂Se₃ by over half."], "caution": "Some of these results are doubtful; see the notes after them.", "values": {"sites": {"Hf": {"Vzz_1e21_V_per_m2": 3.32, "asymmetry": 0.09, "isotope": "177Hf", "quadrupole_coupling_size_MHz": 270, "highest_NQR_line_MHz": 57.9}, "Ti1": {"Vzz_1e21_V_per_m2": 0.82, "asymmetry": 0.17, "isotope": "49Ti", "quadrupole_coupling_size_MHz": 4.89, "highest_NQR_line_MHz": 1.04}, "Ti2": {"Vzz_1e21_V_per_m2": 0.91, "asymmetry": 0.05, "isotope": "49Ti", "quadrupole_coupling_size_MHz": 5.42, "highest_NQR_line_MHz": 1.16}, "Ga1": {"Vzz_1e21_V_per_m2": -13.5, "asymmetry": 0.2, "Vzz_axis": "at 36° to its shortest bond (to Ti)", "isotope": "69Ga", "quadrupole_coupling_size_MHz": 55.7, "highest_NQR_line_MHz": 28.0}, "Ga2": {"Vzz_1e21_V_per_m2": -13.7, "asymmetry": 0.2, "Vzz_axis": "at 36° to its shortest bond (to Ti)", "isotope": "69Ga", "quadrupole_coupling_size_MHz": 56.5, "highest_NQR_line_MHz": 28.4}, "N1": {"Vzz_1e21_V_per_m2": 0.75, "asymmetry": 0.39, "isotope": "14N", "quadrupole_coupling_size_MHz": 0.369, "highest_NQR_line_MHz": 0.313}, "N2": {"Vzz_1e21_V_per_m2": 0.34, "asymmetry": 0.91, "isotope": "14N", "quadrupole_coupling_size_MHz": 0.169, "highest_NQR_line_MHz": 0.165}}}, "structure": {"cell": {"a": 9.205, "b": 5.317, "c": 13.669, "beta": 103}, "sites": [["Hf", "8f", 0.0479, 0.0822, 0.8982], ["Ti", "8f", 0.1111, 0.4145, 0.0829], ["Ti", "8f", 0.2234, 0.4181, 0.4171], ["Ga", "4e", 0, 0.5193, 0.25], ["Ga", "8f", 0.1992, 0.1157, 0.2508], ["N", "4c", 0.25, 0.25, 0], ["N", "8f", 0.0831, 0.2491, 0.5]], "relaxed_in": "r²SCAN", "starting_structure": "a calculated one from the Open Quantum Materials Database"}, "ground_state": {"method": "r²SCAN", "program": "dft", "energy_above_hull_meV_per_atom": 7, "magnetic_order": "none"}, "notes_on_the_results": {"notes": ["By Löwdin's projections, Ga1's p orbital along the axis of Vzz holds 1.07 electrons, and the two across it 0.70 each on average; Ga2's p orbital along the axis of Vzz holds 1.07 electrons, and the two across it 0.69 each on average. These counts move charge from anions to cations, so they compare only between sites with like neighbours, and to about 0.03 electron. In our tests such counts followed large changes of a gradient, but not always those of about 10%.", "At Hf, Ti1, Ti2, N1 and N2, a coarser mesh of k-points may change the gradient by up to a quarter, or by 0.04 × 10²¹ V/m² where it is small.", "Where the asymmetry is near 1, Vzz's sign and axis say little."]}, "run_times": {"this_property": ["r²SCAN single point with electric field gradients, 2 runs (24 atoms): 40 s (300 k-points) and 67 s (576 k-points) on 16 vCPUs (Intel Xeon).", "r²SCAN single point (24 atoms, 300 k-points): 61 s on 16 vCPUs (Intel Xeon).", "Together these used 45 vCPU-minutes."]}}